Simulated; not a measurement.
{"formula": "RuPt6Zn", "space_group": "P4/mmm", "property": "orbital make-up of the electronic states", "method": {"name": "r²SCAN, with Löwdin's projections of the states", "program": "our DFT code", "known_error": "In our tests on 61 crystals, our DFT code and VASP agreed within 0.05 eV on a centre and 1 point on a share nine times in ten, but another choice of orbitals often changes a share by 10 to 60% of itself, and typically moves a centre by 0.1 eV, or by 0.3 for an early metal's d and 0.7 for a metal's p."}, "notes": ["Our DFT code projects the states on free atoms' orbitals, made orthogonal by Löwdin's method, and our own script averages over energy, so counts and shares are approximate.", "A shell's centre is the mean energy of the middle 80% of its filled states, over all its element's atoms, and its marks are the means around their 10% and 90% points. Its count includes its share of the bonds, so a formally empty shell has one too.", "In our tests against measurement (in arXiv:1505.05245 and arXiv:2007.11150), r²SCAN put the d states of Zn and Cd 1.6 to 3.2 eV too high.", "Energies are from the Fermi level, and states are counted down to −12 eV, or −17 for Zn 3d. A shell may have gaps between its marks, so its centre is a mean and needn't be a level. Weight in a distant band can pull a mark far out, and the centre too.", "Densities of states are of both spins, and are converged to about 5%, except beside narrow peaks and in dips. Those at the Fermi level are averaged over about 0.1 eV, so beside a steep edge they take in its tail.", "The rest of the states lies in shells that aren't named, such as most elements' outer s, or in no orbital, as between the atoms. Most metals' empty p shells aren't projected on, so their neighbours' counts and shares take in part of that weight.", "These states are calculated without spin–orbit coupling, which would split Pt 5d.", "The remaining notes are on the crystal's structure and ground state.", "The magnetic orders were compared without spin–orbit coupling, which is strong on Ru, and can change which is lowest.", "r²SCAN can give a metal moments that are too large, or that the real one lacks, and can choose the wrong order."], "values": {"filled_shells": {"Ru 4d": {"electrons_per_atom": 7.1, "centre_eV": -3.14, "lower_mark_eV": -6.2, "upper_mark_eV": -0.5}, "Pt 5d": {"electrons_per_atom": 9.0, "centre_eV": -3.55, "lower_mark_eV": -6.2, "upper_mark_eV": -1.0}, "Zn 3d": {"electrons_per_atom": 10.0, "centre_eV": -7.28, "lower_mark_eV": -7.6, "upper_mark_eV": -5.9}}, "states_at_the_fermi_level_per_eV_per_atom": 0.79, "mean_states_per_eV_per_atom_in_ranges_from_the_fermi_level": {"−1.5 to 0 eV": 0.97, "−0.3 to 0 eV": 0.84, "0 to 0.3 eV": 0.74, "0 to 1.5 eV": 0.61}, "shares_at_the_fermi_level_percent": {"Pt 5d": 72, "Ru 4d": 18, "the rest": 10}, "states_at_the_fermi_level_per_eV_per_atom_of_its_element": {"Ru 4d": 1.13, "Pt 5d": 0.76, "Zn 3d": 0.007}}, "structure": {"cell": {"a": 3.916, "c": 7.811}, "sites": [["Ru", "1a", 0, 0, 0], ["Pt", "1c", 0.5, 0.5, 0], ["Pt", "1d", 0.5, 0.5, 0.5], ["Pt", "4i", 0, 0.5, 0.2509], ["Zn", "1b", 0, 0, 0.5]], "relaxed_in": "r²SCAN", "starting_structure": "a calculated one from the Alexandria database"}, "ground_state": {"method": "r²SCAN", "program": "our DFT code", "energy_above_hull_meV_per_atom": 29, "magnetic_order": "ferromagnetic"}, "notes_on_the_results": {"notes": ["Within 1.5 eV of the Fermi level the density of states, per eV and atom and averaged over about 0.1 eV, is highest (1.28) at the lower end of that range. Within 1.5 eV of the Fermi level it is lowest (0.28) at the upper end of that range."]}, "run_times": {"this_property": ["Our DFT code, r²SCAN single point with density of states (8 atoms, 405 k-points, 2,601-point k-mesh for the density of states, spin-polarised): 32 s on 16 vCPUs (AMD EPYC)."]}}